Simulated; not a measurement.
{"material": "P2₁3 PtAl(110) on Pmmn Cu₃Al(100)", "family": "joints between two conductors", "design": {"substrate": "Cu3Al", "film": "PtAl", "fit": 1}, "method": "One abrupt interface between two stoichiometric slabs in vacuum, at 0 K, with the film strained to the substrate. Indices are on the axes of each space group's standard setting. Each crystal was relaxed beforehand in r²SCAN+rVV10 in VASP. The learned potential PET-MAD ranked its faces and endings, and with D3 chose the arrangement, and but for magnetic metals and some other magnets set the film's thinning and inner displacements and each slab's far face, which DFT holds as they are. r²SCAN+rVV10 in our DFT code (PAW, 480 eV, dipole correction) relaxed up to 6 Å on each side of the interface, and the same atoms of each slab alone, for up to three pairs of endings. The values are those of the pair with the highest work of separation less the cost of its two cuts, which is the potential's less what the bare slabs gain in DFT.", "check_against_measurements": {"summary": "The works were compared with published values for 30 pairs. The 6 pairs of solid elements, whose values rest on estimated surface energies, were 0.27 J/m² off (root mean square), but the 24 of a metal on a carbide, nitride or boride, mostly measured as liquid drops and then raised by 28% (the median by which the solid metals' calculated surface energies exceed their liquids' measured surface tensions), were 1.3 J/m² too high on average, and their differences hardly beat predicting none (1.15 against 1.26 J/m²). The work functions of 41 faces, nearly all of elements, were 0.31 eV off, and 0.11 eV too low on average. Works between other compounds, and the distance, are unchecked. About a fifth of the library was added after this comparison: most of its magnets, ordered alloys and semimetals, every crystal of over 24 atoms, and those with Pr, Nd or a noble gas.", "properties": {"work of separation": {"bar": "missed, with an error in a change of 1.18 J/m², against a bar of 0.45 and 1.44 for predicting no change", "least_change_taken_as_resolved": "1.45 J/m²"}, "contact potential": {"bar": "missed, with an error in a change of 0.41 eV, against a bar of 0.30 and 0.82 for predicting no change", "least_change_taken_as_resolved": "0.45 eV"}}}, "warnings": ["Nothing tests how far the two crystals would react in time, or whether this interface could be grown. Other faces, endings or oxygen contents can give very different values."], "substrate": {"formula": "Cu3Al", "space_group": "Pmmn", "lattice_lengths_A": [4.175, 5.096, 4.498], "face": "(100)", "cells_in_the_ending": 1, "outer_planes_before_relaxing": "Cu₃Al, Cu₃Al at 2.1 Å", "on_the_relaxed_bare_face": "each element's outermost atom lies at a depth of 0.0 Å for Al and 0.1 Å for Cu", "bare_work_function_eV": 4.92}, "film": {"formula": "PtAl", "space_group": "P2_13", "lattice_lengths_A": [4.869, 4.869, 4.869], "face": "(110)", "cells_in_the_ending": 1, "outer_planes_before_relaxing": "Pt, PtAl at 0.7 Å, Al at 1.3 Å, Al at 1.7 Å", "on_the_relaxed_bare_face": "each element's outermost atom lies at a depth of 0.0 Å for Pt and 0.4 Å for Al", "note": "The lattice lengths are the unstrained crystal's, and the bare levels the strained film's.", "bare_work_function_eV": 4.88}, "fit": "2 cells of PtAl(110) on 3 of Cu₃Al(100), with [001] along [010], in 68.8 Å² and 136 atoms; the film is strained by +4.7% and −2.0% in the plane and −0.9% along its normal", "values": {"work_of_separation_J_per_m2": 3.03, "shortest_distance_across_A": 2.35, "contact_potential_eV": -0.04}, "standard_errors": {"work_of_separation_J_per_m2": 0.07, "contact_potential_eV": 0.08, "shortest_distance_across_A": 0.03}, "definitions": {"work_of_separation_J_per_m2": "The energy to part the interface into two relaxed slabs, with the film still strained.", "shortest_distance_across_A": "The shortest distance between an atom of the substrate and one of the film.", "contact_potential_eV": "The film's work function less the substrate's, on the bare faces that join.", "standard_errors": "Rough allowances for tied endings, a field in a slab, charge in r²SCAN's bands or a semimetal's gap on the k-mesh. They aren't statistical, and leave out the method's own error."}, "search": ["the learned potential PET-MAD, with D3's dispersion, relaxed 48 placings of 3 pairs of endings, and has a work of separation of 3.42 J/m² for this one", "Cu₃Al ends, before relaxing and in one cell of its face, in Cu₃Al, Cu₃Al at 2.1 Å", "PtAl ends, before relaxing and in one cell of its face, in Pt, PtAl at 0.7 Å, Al at 1.3 Å, Al at 1.7 Å", "PtAl is chiral, and the search may have laid it in either hand"], "other_endings": ["in the same DFT with PtAl ending in PtAl, Pt at 0.7 Å, Pt at 1.1 Å, PtAl at 1.7 Å, which ranks 0.03 J/m² behind: contact potential −0.08 eV and work of separation 3.10 J/m², with a bare work function of 4.85 eV for PtAl and Al–Cu nearest across (its joined cell's furthest atom, of Cu, moved 0.48 Å)", "in the same DFT with PtAl ending in Al, PtAl at 0.6 Å, Pt at 1.3 Å, Pt at 1.7 Å, which ranks 0.09 J/m² behind: contact potential −0.19 eV and work of separation 2.88 J/m², with a bare work function of 4.73 eV for PtAl and Al–Cu nearest across (its joined cell's furthest atom, of Al, moved 0.63 Å)", "another pair of endings ties with the first, in this ranking or in the potential's alone, so its values could have come first"], "bonding": "shortest distance across 2.35 Å (Pt–Al, the film's atom first); contacts within 1.17 times their covalent radii and 0.7 Å of both atoms' shortest: Pt–Al 7.3 per nm² at 2.35–2.93 Å, Pt–Cu 16.0 per nm² at 2.41–3.06 Å, Al–Cu 10.2 per nm² at 2.51–2.87 Å", "structure": {"cell_A": [[0.0, 5.096, 0.0], [-13.495, 0.0, 0.0], [0.0, 0.0, 38.4]], "symbols": "Cu Cu Cu Al Cu Cu Cu Al Cu Cu Cu Al Cu Cu Cu Al Cu Cu Cu Al Cu Cu Cu Al Cu Cu Cu Al Cu Cu Cu Al Cu Cu Cu Al Cu Cu Cu Al Cu Cu Cu Al Cu Cu Cu Al Cu Cu Cu Al Cu Cu Cu Al Cu Cu Cu Al Cu Cu Cu Al Cu Cu Cu Al Cu Cu Cu Al Pt Pt Al Al Al Pt Al Pt Pt Pt Al Al Al Pt Al Pt Pt Pt Al Al Al Pt Al Pt Pt Pt Al Al Al Pt Al Pt Pt Pt Al Al Al Pt Al Pt Pt Pt Al Al Al Pt Al Pt Pt Pt Al Al Al Pt Al Pt Pt Pt Al Al Al Pt Al Pt", "substrate_atoms": 72, "positions_from_the_learned_potential_A": [[-5.24, 5.09, 6.82], [-7.49, 3.82, 6.82], [-7.49, 1.27, 6.82], [-5.24, 2.55, 6.73], [-8.28, 2.55, 8.9], [-6.02, 3.81, 8.9], [-6.02, 1.28, 8.9], [-8.26, 5.1, 8.89], [-5.25, 5.1, 10.96], [-7.49, 3.82, 10.97], [-7.49, 1.27, 10.97], [-5.25, 2.55, 10.97], [-8.28, 2.6, 13.03], [-6.0, 3.85, 13.06], [-6.0, 1.31, 13.04], [-8.25, 0.05, 13.03], [-5.27, 0.11, 15.17], [-7.45, 3.93, 15.07], [-7.42, 1.43, 15.05], [-5.24, 2.68, 15.24], [-8.26, 2.74, 17.09], [-6.08, 4.04, 17.54], [-6.05, 1.49, 17.33], [-8.19, 0.26, 16.93], [-0.75, 5.09, 6.82], [-2.99, 3.82, 6.82], [-2.99, 1.27, 6.82], [-0.74, 2.55, 6.73], [-3.78, 2.55, 8.9], [-1.52, 3.81, 8.9], [-1.52, 1.28, 8.9], [-3.76, 5.1, 8.89], [-0.75, 5.1, 10.96], [-2.99, 3.82, 10.97], [-2.99, 1.27, 10.97], [-0.76, 2.55, 10.97], [-3.77, 2.56, 13.05], [-1.53, 3.77, 13.03], [-1.54, 1.22, 13.02], [-3.78, 0.02, 13.04], [-0.72, 4.98, 15.09], [-3.05, 3.89, 15.08], [-3.03, 1.35, 15.14], [-0.68, 2.39, 15.01], [-3.84, 2.63, 17.43], [-1.51, 3.46, 16.89], [-1.49, 1.1, 17.08], [-3.76, 0.03, 17.18], [-9.74, 5.09, 6.82], [-11.99, 3.82, 6.82], [-11.99, 1.27, 6.82], [-9.74, 2.55, 6.73], [-12.77, 2.55, 8.9], [-10.52, 3.81, 8.9], [-10.52, 1.28, 8.9], [-12.76, 5.1, 8.89], [-9.75, 5.1, 10.96], [-11.99, 3.82, 10.97], [-11.99, 1.27, 10.97], [-9.75, 2.55, 10.97], [-12.74, 2.52, 13.04], [-10.53, 3.81, 13.05], [-10.52, 1.26, 13.04], [-12.75, 5.06, 13.06], [-9.77, 5.01, 15.08], [-12.01, 3.71, 15.24], [-11.98, 1.14, 15.19], [-9.78, 2.49, 15.13], [-12.74, 2.28, 17.36], [-10.65, 3.72, 17.37], [-10.47, 1.2, 17.18], [-12.93, 4.82, 17.5], [-0.13, 2.02, 31.67], [-11.09, 3.01, 31.12], [-13.14, 4.53, 31.32], [-10.42, 0.43, 30.72], [-8.73, 3.01, 30.36], [-1.36, 0.36, 29.67], [-12.71, 1.97, 29.45], [-12.12, 4.59, 28.87], [-10.36, 1.97, 28.51], [-0.93, 2.97, 27.9], [-9.76, 4.52, 27.93], [-0.33, 0.45, 27.24], [-12.06, 2.99, 26.81], [-11.44, 0.44, 26.19], [-9.36, 1.99, 26.16], [-8.73, 4.54, 25.54], [-0.28, 2.0, 25.12], [-11.04, 2.97, 24.46], [-13.14, 4.56, 24.5], [-10.43, 0.45, 23.83], [-8.69, 2.98, 23.43], [-1.33, 0.43, 22.81], [-12.72, 2.0, 22.75], [-12.12, 4.55, 22.13], [-10.39, 2.03, 21.7], [-0.87, 2.97, 21.08], [-9.79, 4.55, 21.21], [-0.25, 0.53, 20.43], [-12.07, 3.01, 19.88], [-11.47, 0.48, 19.42], [-9.25, 1.87, 19.33], [-8.72, 4.4, 19.01], [-6.88, 2.02, 31.67], [-4.34, 3.01, 31.12], [-6.4, 4.53, 31.32], [-3.68, 0.43, 30.72], [-1.98, 3.01, 30.36], [-8.11, 0.36, 29.67], [-5.96, 1.97, 29.45], [-5.37, 4.59, 28.87], [-3.61, 1.97, 28.51], [-7.67, 2.97, 27.9], [-3.01, 4.52, 27.93], [-7.08, 0.45, 27.24], [-5.31, 2.99, 26.81], [-4.69, 0.44, 26.19], [-2.61, 1.99, 26.16], [-1.98, 4.54, 25.54], [-7.02, 2.0, 25.12], [-4.29, 2.97, 24.46], [-6.39, 4.56, 24.5], [-3.69, 0.44, 23.83], [-1.95, 2.98, 23.43], [-8.07, 0.42, 22.8], [-5.97, 1.97, 22.74], [-5.38, 4.51, 22.11], [-3.65, 2.03, 21.72], [-7.64, 2.88, 21.06], [-3.05, 4.54, 21.19], [-6.99, 0.46, 20.38], [-5.37, 2.99, 19.84], [-4.69, 0.52, 19.42], [-2.44, 1.97, 19.38], [-1.96, 4.56, 18.99]], "relaxed_positions_A": [[-5.24, 5.09, 6.82], [-7.49, 3.82, 6.82], [-7.49, 1.27, 6.82], [-5.24, 2.55, 6.73], [-8.28, 2.55, 8.9], [-6.02, 3.81, 8.9], [-6.02, 1.28, 8.9], [-8.26, 5.1, 8.89], [-5.25, 5.1, 10.96], [-7.49, 3.82, 10.97], [-7.49, 1.27, 10.97], [-5.25, 2.55, 10.97], [-8.29, 2.59, 13.04], [-6.03, 3.83, 13.06], [-6.02, 1.31, 13.05], [-8.27, 0.05, 13.05], [-5.27, 0.09, 15.18], [-7.45, 3.91, 15.1], [-7.42, 1.42, 15.07], [-5.23, 2.67, 15.24], [-8.27, 2.72, 17.13], [-6.07, 4.02, 17.55], [-6.04, 1.46, 17.33], [-8.2, 0.23, 16.94], [-0.75, 5.09, 6.82], [-2.99, 3.82, 6.82], [-2.99, 1.27, 6.82], [-0.74, 2.55, 6.73], [-3.78, 2.55, 8.9], [-1.52, 3.81, 8.9], [-1.52, 1.28, 8.9], [-3.76, 5.1, 8.89], [-0.75, 5.1, 10.96], [-2.99, 3.82, 10.97], [-2.99, 1.27, 10.97], [-0.76, 2.55, 10.97], [-3.78, 2.55, 13.05], [-1.54, 3.77, 13.05], [-1.55, 1.22, 13.03], [-3.8, 0.01, 13.06], [-0.73, 4.99, 15.12], [-3.03, 3.88, 15.11], [-3.02, 1.35, 15.15], [-0.67, 2.4, 15.02], [-3.86, 2.61, 17.47], [-1.52, 3.46, 16.93], [-1.52, 1.1, 17.1], [-3.77, 0.01, 17.2], [-9.74, 5.09, 6.82], [-11.99, 3.82, 6.82], [-11.99, 1.27, 6.82], [-9.74, 2.55, 6.73], [-12.77, 2.55, 8.9], [-10.52, 3.81, 8.9], [-10.52, 1.28, 8.9], [-12.76, 5.1, 8.89], [-9.75, 5.1, 10.96], [-11.99, 3.82, 10.97], [-11.99, 1.27, 10.97], [-9.75, 2.55, 10.97], [-12.74, 2.52, 13.04], [-10.54, 3.81, 13.06], [-10.54, 1.27, 13.05], [-12.77, 5.07, 13.07], [-9.77, 5.03, 15.1], [-11.99, 3.74, 15.24], [-11.97, 1.15, 15.2], [-9.77, 2.5, 15.14], [-12.74, 2.3, 17.34], [-10.65, 3.73, 17.39], [-10.49, 1.21, 17.21], [-12.94, 4.85, 17.51], [-0.12, 2.03, 31.71], [-11.09, 3.03, 31.16], [-13.14, 4.55, 31.36], [-10.42, 0.44, 30.76], [-8.72, 3.02, 30.4], [-1.36, 0.37, 29.71], [-12.7, 1.99, 29.49], [-12.11, 4.61, 28.91], [-10.36, 1.98, 28.55], [-0.92, 2.98, 27.94], [-9.76, 4.53, 27.97], [-0.33, 0.46, 27.28], [-12.05, 3.0, 26.85], [-11.44, 0.45, 26.23], [-9.36, 2.01, 26.2], [-8.72, 4.56, 25.58], [-0.27, 2.02, 25.16], [-11.04, 2.99, 24.5], [-13.13, 4.57, 24.54], [-10.42, 0.46, 23.88], [-8.68, 2.99, 23.46], [-1.32, 0.45, 22.86], [-12.71, 2.02, 22.8], [-12.11, 4.57, 22.17], [-10.39, 2.04, 21.74], [-0.86, 2.99, 21.12], [-9.78, 4.56, 21.25], [-0.25, 0.55, 20.48], [-12.08, 3.0, 19.91], [-11.48, 0.47, 19.45], [-9.23, 1.85, 19.38], [-8.7, 4.39, 19.04], [-6.87, 2.03, 31.71], [-4.34, 3.03, 31.16], [-6.39, 4.55, 31.36], [-3.67, 0.44, 30.76], [-1.97, 3.02, 30.4], [-8.1, 0.37, 29.71], [-5.96, 1.99, 29.49], [-5.37, 4.61, 28.91], [-3.61, 1.98, 28.55], [-7.67, 2.98, 27.94], [-3.01, 4.53, 27.97], [-7.08, 0.46, 27.28], [-5.31, 3.0, 26.85], [-4.69, 0.45, 26.23], [-2.61, 2.01, 26.2], [-1.97, 4.56, 25.58], [-7.02, 2.02, 25.16], [-4.29, 2.99, 24.5], [-6.38, 4.57, 24.54], [-3.68, 0.45, 23.87], [-1.94, 3.0, 23.47], [-8.06, 0.43, 22.86], [-5.95, 1.99, 22.79], [-5.37, 4.52, 22.15], [-3.64, 2.05, 21.76], [-7.63, 2.88, 21.11], [-3.04, 4.57, 21.22], [-7.0, 0.45, 20.44], [-5.36, 3.01, 19.87], [-4.69, 0.55, 19.45], [-2.42, 1.99, 19.43], [-1.94, 4.59, 19.02]], "largest_force_eV_per_A": 0.015}, "run_times": ["structure search with the learned potential PET-MAD and D3 (136 atoms): 311 s on 16 vCPUs (Intel Xeon).", "r²SCAN+rVV10 relaxation of a slab in our DFT code, 7 runs (64 to 136 atoms): 46 to 503 s each on 16 vCPUs (AMD EPYC, Intel Xeon).", "r²SCAN+rVV10 single point of a slab in our DFT code, 7 runs (64 to 136 atoms): 67 to 532 s each on 16 vCPUs (AMD EPYC, Intel Xeon)."]}